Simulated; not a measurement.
{"formula": "YAgP2Se6", "space_group": "P-31c", "property": "lattice thermal conductivity", "of": {"temperature_K": 300}, "method": {"name": "the phonons' Boltzmann equation with three-phonon, four-phonon and isotope scattering, and wave-like tunnelling between branches, on forces from r²SCAN+rVV10", "program": "The DFT code, phono3py 4.13 and FourPhonon 1.3, with our own scripts for the force constants", "known_error": "In our tests near 300 K, some in PBEsol, crystals that were too anharmonic for this method or had imaginary modes came out at 0.3 to 4 times the measured value."}, "notes": ["The crystal is taken as perfectly ordered, and any mixing of its elements on one kind of site, as in a solid solution, would usually lower the conductivity, and greatly if their masses differ widely.", "Wavevectors q are in the reciprocal axes of the conventional cell.", "The remaining notes are on the crystal's structure and ground state.", "r²SCAN+rVV10 puts Cu's and Ag's filled d levels too high, so such a compound's gap is typically 0.6 to 1.1 eV too narrow, and can close."], "caution": "Some of these results are doubtful; see the notes after them.", "values": {"conductivity_W_per_m_K": null}, "structure": {"cell": {"a": 6.601, "c": 13.504}, "sites": [["Ag", "2c", "1/3", "2/3", 0.25], ["Y", "2a", 0, 0, 0.25], ["P", "4f", "1/3", "2/3", 0.6663], ["Se", "12i", 0.0195, 0.3477, 0.6173]], "relaxed_in": "r²SCAN+rVV10", "starting_structure": "a guess, made by putting other elements into another crystal's structure, and relaxing or resizing it with learned potentials"}, "ground_state": {"method": "r²SCAN+rVV10", "program": "dft", "energy_above_hull_meV_per_atom": 0, "magnetic_order": "none"}, "notes_on_the_results": {"notes": ["The conductivity isn't settled, since at 300 K the calculated widths of its phonons are on average 24.1% of their frequencies, counting none as over 100%, and we trust this perturbation theory only up to 8%. Without four-phonon scattering, whose calculated rates are unsure once they are so high, the mean width would be 13.0%. The fitted force constants give no imaginary phonon.", "Much of the heat would pass by tunnelling between modes, which this method overestimates in a crystal of weakly bound layers, chains or molecules. The solution itself came to 0.28 W/(m K), as a mean over directions. That and the figures below may be far off, and count as no values. In our tests, crystals that were too anharmonic mostly came out at 0.4 to 0.9 times their measured conductivities, but CuI at 4 times. The force constants were fitted to the forces in 70 randomly displaced supercells, with Born charges found by perturbation theory with r²SCAN.", "By direction, the solution came to 0.34 W/(m K) in the plane of a and b, and 0.17 along c. The lowest isn't settled, since much of it is tunnelling between modes, which this method overestimates across weakly bound layers or chains.", "The heat capacity is 1.49 MJ/(m³ K). In displacements as large as classical thermal motion's, the cubic forces are 18% of the harmonic ones. The strongest bonds set that figure, which says little of a loosely held atom. Over all the modes, most of which carry little heat, the phonons' widths are on average 24.1% of their frequencies, and would be 13.0% without four-phonon scattering. Four-phonon collisions make 36% of the scattering of those that carry the heat.", "Half of the heat is carried by phonons below 129 cm⁻¹, and nine tenths below 448, in a spectrum that reaches 467 and whose widest gap runs from 311 to 434. Half is carried by free paths of over 1.0 nm, in modes that hold 4.1% of the heat capacity. Half is carried by phonons that are faster than 0.91 km/s, and half by those that live longer than 1.5 ps. These medians follow whichever modes still carry the heat, so more scattering can raise them.", "By frequency, in steps of 50 cm⁻¹ from zero, the shares of the heat are 38, 7, 8, 14, 17, 0, 0, 0, 8 and 8%. By branch, counted from the lowest at each wavevector, the first 6 carry 13, 10, 2, 1, 2 and 1%, and the other 54 together 70%.", "These are the 8 modes with the largest shares of the heat on this mesh of 405 wavevectors, each with its number of equivalent wavevectors, its frequency, speed and lifetime, and their joint share: branch 1 at q = (1/9, 0, 0), ×6, 9 cm⁻¹, 1.3 km/s, 18 ps, 7.5%; branch 2 at q = (1/9, 0, 1/5), ×12, 14 cm⁻¹, 1.7 km/s, 3.9 ps, 4.3%; branch 2 at q = (0, 0, 1/5), ×2, 7 cm⁻¹, 1.4 km/s, 28 ps, 3.4%; branch 1 at q = (0, 0, 1/5), ×2, 7 cm⁻¹, 1.4 km/s, 28 ps, 3.4%; branch 2 at q = (1/9, 0, 0), ×6, 13 cm⁻¹, 1.7 km/s, 1.9 ps, 1.2%; branch 3 at q = (0, 0, 1/5), ×2, 12 cm⁻¹, 2.0 km/s, 4.4 ps, 1.0%; branch 5 at q = (1/9, 0, 0), ×6, 23 cm⁻¹, 3.0 km/s, 0.47 ps, 1.0%; branch 58 at q = (1/9, 0, 1/5), ×12, 448 cm⁻¹, 1.7 km/s, 1.4 ps, 0.8%. The modes nearest Γ also stand for the longer waves that the mesh misses, so their shares, and those of the lowest frequencies, depend on the mesh. The four-phonon rates are sampled at random, so the lifetime and share of a mode that is scattered mostly that way can be far off.", "It would be 31% higher without four-phonon scattering, 1% higher with one isotope of each element, and the same by relaxation times, which treat every collision as resisting the flow. Tunnelling between modes gives 65% of it, or 0.18 W/(m K), which is left out of the shares of the heat above. Our own correction for the longest sound waves, which phono3py's mesh samples poorly, gives 3% of the conductivity. In grains of 100 nm, whose walls scatter every phonon, it is 0.28 W/(m K), or 100% as much. That includes 0.18 W/(m K) of tunnelling, which was calculated again with the walls' scattering added to the modes' widths. Of the heat in those grains, tunnelling aside, half is carried below 143 cm⁻¹ and nine tenths below 448, and the lowest three branches carry 22%. Tunnelling isn't calculated again for the mean values without four-phonon scattering and with one isotope of each element, but is held at 0.18 W/(m K).", "By the fitted force constants, the lowest optical mode at Γ is 18 cm⁻¹, with 47% of its kinetic energy on Ag, 40% on Se and 12% on Y; and the lowest mode of the waves that double the cell, at A, is 16 cm⁻¹, moving the atoms mostly perpendicular to c, with 58% of its kinetic energy on Se, 24% on Ag and 10% on Y. Under 40 cm⁻¹ the fit can be off by tens of cm⁻¹, and can hide a weak instability. A mode can be low because its atoms are heavy, so these shares needn't show which atom is held most loosely.", "At 300 K its phonons are strongly damped. Heat then also shifts their frequencies, which is left out, and can change the value by a third or more.", "A separate calculation of its harmonic spectrum, by frozen waves, found no imaginary mode at its own wavevectors."]}, "run_times": {"this_property": ["Drawing of randomly displaced supercells: 1 s on 4 vCPUs (AMD EPYC).", "r²SCAN+rVV10 single point, 74 runs: from 13 s (60 atoms, 6 k-points) to 61 s (100 atoms, 6 k-points) on 16 vCPUs, summing to 34 min.", "r²SCAN DFPT permittivity and Born charges with their ground state (20 atoms, 32 k-points, further k-points of its own for the field's response): 30 s on 16 vCPUs (AMD EPYC).", "phono3py and FourPhonon, phonon Boltzmann transport with three-phonon scattering and randomly sampled four-phonon processes, after a fit of force constants to given forces (20 atoms, 405 three-phonon q-points): 5.3 min on 16 vCPUs (AMD EPYC).", "Together these used 11 vCPU-hours."]}}